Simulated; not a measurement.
{"formula": "C17H10ClN3O2", "space_group": "P-1", "property": "refractive index and optical absorption", "method": {"name": "r²SCAN+rVV10 by independent particles, moved to HSE06's gap, without excitons, local fields, phonons or spin–orbit coupling", "program": "dft", "known_error": "In our tests on three crystals of molecules or rare-gas atoms the refractive index was 6 to 9% too high, partly because their relaxed cells are denser than the measured ones."}, "notes": ["Local fields, which are strong in a molecule or a molecular ion, would lower the index most along its bonds, and can halve the birefringence, though they hardly changed a carbonate's.", "The onsets rest on HSE06's gap, which is too narrow in such crystals, and leave out excitons, which lower a real edge and so take back much of that error, or reverse it. In our two tests, that gap lay 0.3 and 0.4 eV above the measured edge of absorption.", "Coordinates of k are in the reciprocal axes of the conventional cell.", "The remaining notes are on the crystal's structure and ground state.", "In a crystal of molecules, the gap in r²SCAN+rVV10 was typically 35 to 45% narrower than by G₀W₀ in our tests."], "values": {"refractive_index_at_long_wavelengths": 1.96, "electronic_permittivity": 3.83, "refractive_index_at_589_nm": 2.08, "refractive_index_at_589_nm_by_polarisation": {"at 24° from b": 1.58, "at 28° from a": 2.02, "at 28° from c": 2.53}, "birefringence_at_long_wavelengths": 0.755, "birefringence_at_589_nm": 0.952, "abbe_number": 8.1, "onset_of_direct_absorption_at_1_per_μm_eV": 3.06, "onset_above_band_gap_eV": 0.06, "onset_of_direct_absorption_at_10_per_μm_eV": 3.09, "direct_absorption_at_589_nm_per_μm": 0, "efficiency_of_an_ideal_solar_cell_0.5_μm_thick_by_direct_absorption_percent": 3.7}, "structure": {"cell": {"a": 5.86, "b": 7.333, "c": 15.31, "alpha": 85.77, "beta": 88.26, "gamma": 81.28}, "sites": [["C", "2i", 0.0022, 0.1833, 0.0811], ["C", "2i", -0.0062, 0.9327, 0.3933], ["C", "2i", 0.0175, 0.5633, 0.2281], ["C", "2i", 0.0412, 0.3435, 0.8572], ["C", "2i", 0.0929, 0.5307, 0.624], ["C", "2i", 0.0875, 0.6516, 0.0659], ["C", "2i", 0.1046, 0.919, 0.7471], ["C", "2i", 0.1216, 0.0332, 0.2211], ["C", "2i", 0.1514, 0.4462, 0.706], ["C", "2i", 0.1346, 0.3937, 0.3934], ["C", "2i", 0.1701, 0.9705, 0.6623], ["C", "2i", 0.1714, 0.086, 0.132], ["C", "2i", 0.2302, 0.76, 0.8842], ["C", "2i", 0.2215, 0.8903, 0.3636], ["C", "2i", 0.246, 0.485, 0.2458], ["C", "2i", 0.2876, 0.9354, 0.2784], ["C", "2i", 0.3032, 0.4013, 0.328], ["H", "2i", 0.0536, 0.1098, 0.5403], ["H", "2i", 0.1802, 0.3298, 0.4579], ["H", "2i", 0.2252, 0.5385, 0.5734], ["H", "2i", 0.2539, 0.5786, 0.0483], ["H", "2i", 0.3286, 0.3871, 0.7196], ["H", "2i", 0.3471, 0.9347, 0.6402], ["H", "2i", 0.3435, 0.0481, 0.1046], ["H", "2i", 0.3786, 0.4904, 0.1951], ["H", "2i", 0.4625, 0.8971, 0.254], ["H", "2i", 0.4813, 0.3446, 0.341], ["O", "2i", 0.2699, 0.8196, 0.7988], ["O", "2i", 0.3896, 0.6664, 0.9222], ["N", "2i", 0.0448, 0.2326, 0.9922], ["N", "2i", 0.2426, 0.2256, 0.8722], ["N", "2i", 0.2459, 0.158, 0.9528], ["Cl", "2i", 0.4235, 0.7788, 0.4384]], "relaxed_in": "r²SCAN+rVV10", "starting_structure": "a measured one from the Crystallography Open Database"}, "ground_state": {"method": "r²SCAN+rVV10", "program": "dft", "energy_above_hull_meV_per_atom": 322, "magnetic_order": "none"}, "notes_on_the_results": {"notes": ["Every transition is moved up by 0.66 eV, which makes the least direct gap 3.06 eV, as in HSE06. The band gap in HSE06 is 3.00 eV, and without phonons nothing is absorbed between the two.", "The transition across r²SCAN+rVV10's least direct gap, at the zone-boundary point k = (0.5, 0, 0.5), is weak: its Kane energy 2|p|²/m is 0.68 eV, as a mean over polarisations. The first transition at that point whose mean Kane energy is 1 eV or more lies 1.23 eV higher. But absorption is strong just above that gap, so the transition across the least direct gap doesn't describe the edge.", "Some polarisation reaches 1 per μm at 3.06 eV, and each has done so by 3.85 eV. But they don't all reach it at once until 4.33 eV.", "Up to 10 eV, the mean ε₂, smoothed by 0.1 eV, has 5 peaks, of which the lowest in energy and the most prominent are 3.7 at 3.2 eV, 2.8 at 3.8 eV, 3.4 at 4.6 eV and 4.8 at 5.7 eV.", "Sunlight (AM1.5G) offers 1.9 mA/cm² above the band gap of 3.00 eV, of which a film 500 nm thick on a mirror, with no reflection at its front, absorbs 1.5 by direct transitions. With only the radiative loss of a perfect absorber with that gap, a film's efficiency would be 3.7%.", "The remaining notes are on the crystal's structure and ground state.", "Its volume ends 7% smaller than in the measured structure from which it began. The calculation leaves out thermal and zero-point expansion."]}, "run_times": {"this_property": ["HSE06 single point with band energies (66 atoms, 18 k-points, bands at 7 k-points): 65 s on 32 vCPUs (AMD EPYC).", "r²SCAN+rVV10 single point with independent-particle optics (66 atoms, 30 k-points, 270 bands, k·p interpolation between the k-points): 2.1 min on 16 vCPUs (Intel Xeon).", "r²SCAN+rVV10 single point with independent-particle optics (66 atoms, 30 k-points, 1 k-point for the optics, 85 empty bands): 47 s on 16 vCPUs (Intel Xeon).", "Together these used 81 vCPU-minutes."]}}